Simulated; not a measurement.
{"formula": "Hf2Ti2C3", "space_group": "C2/m", "property": "surface energy and work function", "of": {"face": "(1 0 0)", "terminations": ["Hf, with Ti at 0.24 Å beneath it as cut", "C, with Hf at 1.25 Å beneath it as cut"]}, "method": {"name": "r²SCAN on a slab", "program": "dft", "known_error": "In our r²SCAN tests, work functions were 0.2 eV too low on average and up to 0.7 (37 faces of 16 crystals), and five elements' mean surface energies within 21% of measurement; compounds' are untested."}, "notes": ["The surface stress is rough: in our test on one face of a metal, it went from 0.8 to 1.9 N/m with the mesh and the thickness.", "The cut breaks 22.9 Hf–Ti (3.21 Å), 11.4 Hf–C (2.28 Å), 5.7 Hf–Hf (3.22 Å) and 5.7 Ti–C (2.16 Å) bonds per nm², for the two new faces together.", "The slab's two sides differ, so its energy and stress are their means, and any pair of numbers is in the order of the terminations.", "The slab is bare and stoichiometric. A learned potential (PET-OMat) chose its cut and starting positions, from which r²SCAN relaxed it, with its middle held. A reconstruction may have been missed, and no other thickness was tried.", "The values leave out spin–orbit coupling."], "values": {"mean_surface_energy_J_per_m2": 3.31, "work_function_eV": [4.66, 5.61], "mean_tensile_surface_stress_averaged_over_directions_N_per_m": -1.2, "outer_atoms_move_out_from_slab_middle_A": [{"Hf": -0.08}, {"C": -0.27}]}, "structure": {"cell": {"a": 10.714, "b": 3.222, "c": 5.432, "beta": 103.6}, "sites": [["Hf", "4i", 0.3805, 0, 0.1331], ["Ti", "4i", 0.1422, 0, 0.3557], ["C", "2a", 0, 0, 0], ["C", "4i", 0.2496, 0, 0.7401]], "relaxed_in": "r²SCAN", "starting_structure": "a calculated one from the Alexandria database", "slab": {"atoms": 21, "thickness_A": 15.6, "surface_cell": {"a": 3.22, "b": 5.43, "gamma": 90.0}}}, "ground_state": {"method": "r²SCAN", "program": "dft", "energy_above_hull_meV_per_atom": 13, "magnetic_order": "none"}, "notes_on_the_results": {"notes": ["Another cut of this face gives 2.98 J/m²."]}, "run_times": {"this_property": ["The learned potential PET-OMat, first guess at the structure, which DFT may not use (7 atoms): 9 s on 4 vCPUs (Intel Xeon).", "The learned potential PET-OMat, screening and relaxations of candidate slabs, 3 runs (at most 112 atoms): from 28 s (1 face) to 76 s (15 faces) on 16 vCPUs, summing to 2.6 min.", "r²SCAN relaxation in a fixed cell (21 atoms, 84 k-points, cell with vacuum, 5 steps): 4 s on one H100 GPU.", "r²SCAN relaxation in a fixed cell (28 atoms, 60 k-points, cell with vacuum, 6 steps): 2.2 min on 16 vCPUs (Intel Xeon).", "r²SCAN single point, 4 runs: from 97 s (7 atoms, 2,380 k-points) to 4.4 min (28 atoms, 119 k-points, cell with vacuum) on 4 vCPUs, summing to 9.5 min.", "r²SCAN relaxation in a fixed cell, 2 runs (cell with vacuum, 5 steps): 40 s (21 atoms, 84 k-points) and 66 s (42 atoms, 42 k-points) on 16 vCPUs (AMD EPYC).", "r²SCAN single point, 4 runs: from 26 s (7 atoms, 2,210 k-points) to 1.7 min (42 atoms, 90 k-points, cell with vacuum) on 16 vCPUs (AMD EPYC), summing to 3.5 min.", "Together these used 3.3 vCPU-hours and 4 s of an H100.", "These runs were for 4 cuts of its faces together."]}}